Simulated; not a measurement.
{"formula": "KHoW2O8", "space_group": "C2/c", "property": "quasiparticle band gap", "method": {"name": "G₀W₀ from r²SCAN, without phonons or spin–orbit coupling, but for the values that name the coupling", "program": "our DFT code", "known_error": "In our tests on 47 oxides of early transition metals, G₀W₀ from r²SCAN was nearly always too wide: by 0.3 eV on average against ten band gaps, and by 1.2 against 37 edges of absorption. With Ti, V or Cr that is probably partly because our basis is incomplete."}, "notes": ["The 4f electrons of Ho are held in the core, so this is the gap between the other bands, and any 4f level inside it is missed. There is no harder PAW file with that core, so every run has the usual one for Ho.", "Spin–orbit coupling on W can narrow the gap by tenths of an eV or more where its p or d states form a band edge, above all a degenerate one.", "Excitons absorb light below this gap: by some tens of meV in a covalent semiconductor, by up to several tenths of an eV in an oxide, and by 1 to 4 eV where molecular ions or separate groups, such as NO₂⁻ or VO₄³⁻, hold them.", "Our DFT code gives the quasiparticle levels, and our own scripts extrapolate them in plane waves and k-points and interpolate them onto a denser mesh of k-points.", "Coordinates of k are in the reciprocal axes of the conventional cell.", "The remaining notes are on the crystal's structure and ground state.", "Ho is calculated as trivalent, with its 4f electrons held in the core, so their moment and levels are left out. Its PAW file is pslibrary's, regenerated with an added f projector that was set by agreement with VASP.", "The ground state's values with spin–orbit coupling are our DFT code's without it, plus the changes that VASP finds in r²SCAN, since our DFT code can't add it with our PAW files that hold 4f electrons in the core."], "values": {"band_gap_eV": 5.78, "gap_type": "indirect, but nearly direct", "valence_top_at": "zone-boundary point k = (0, 1, 0)", "conduction_bottom_at": "near k = (0, 0.56, 0)", "least_direct_gap_eV": 5.8, "least_direct_gap_at": "zone-boundary point k = (0, 1, 0)", "numerical_error_eV": 0.07, "quasiparticle_weight_at_valence_top": 0.76, "quasiparticle_weight_at_conduction_bottom": 0.8, "gap_between_the_same_states_in_r²SCAN_eV": 4.09, "gap_between_the_same_states_with_bare_exchange_eV": 13.9, "band_gap_with_spin_orbit_eV": 5.73, "least_direct_gap_with_spin_orbit_eV": 5.75}, "structure": {"cell": {"a": 10.626, "b": 10.318, "c": 7.532, "beta": 130.8}, "sites": [["K", "4e", 0, 0.2006, 0.25], ["Ho", "4e", 0, 0.7721, 0.25], ["W", "8f", 0.1971, 0.5005, 0.7362], ["O", "8f", 0.0235, 0.3914, 0.9701], ["O", "8f", 0.1252, 0.0816, 0.6883], ["O", "8f", 0.1916, 0.4238, 0.444], ["O", "8f", 0.2248, 0.1579, 0.1243]], "relaxed_in": "r²SCAN", "starting_structure": "a calculated one from the Materials Project"}, "ground_state": {"method": "r²SCAN", "program": "our DFT code", "energy_above_hull_meV_per_atom": 0, "band_gap_eV": 4.09, "band_gap_with_spin_orbit_eV": 4.04, "magnetic_order_without_4f_moments": "none"}, "notes_on_the_results": {"notes": ["At their nearest, the two edges' k-points lie 0.27 Å⁻¹ apart.", "Other k-points, in another valley or along a flat band, lie so near an edge in energy that whether the gap is direct is too close to tell. Taken at face value, the valence band is about as high at a point near k = (0.17, 0.5, −0.17) as at the zone-boundary point k = (0, 1, 0), and the conduction band is 0.02 eV higher at the zone-boundary point k = (0, 1, 0) than at a point near k = (0, 0.56, 0).", "On 24 k-points, with the screening and the empty bands cut off at 100 eV, G₀W₀'s gap is an unconverged 5.61 eV. Extrapolating the mesh, from 8 and 24 points, changes that by 0.00 eV. Extrapolating the basis, by runs with harder PAW files and cutoffs of up to 260 eV on a coarser mesh, and by a remainder that is fitted to higher cutoffs in small cells, changes it by +0.17 eV. An edge lies between the mesh's points, where the correction is interpolated. The numerical error is about ±0.07 eV, mostly from the basis.", "The gap with spin–orbit coupling is G₀W₀'s, less the 0.05 eV that the coupling takes from the gap in VASP's r²SCAN on this structure. That is only an estimate. The least direct gap with it is estimated in the same way. The coupling can't be added in our DFT code, since our PAW files with 4f electrons in the core are only scalar-relativistic."]}, "run_times": {"this_property": ["Our DFT code, G₀W₀@r²SCAN quasiparticle energies with their ground state, 4 runs (24 atoms): from 24 s (2 k-points, 806 bands, 100 eV screening cutoff) to 2.5 min (2 k-points, 1,628 bands, 165 eV screening cutoff) on 4 vCPUs (Intel Xeon), summing to 5.5 min.", "Our DFT code, G₀W₀@r²SCAN quasiparticle energies with their ground state, 2 runs (24 atoms): 65 s (24 k-points, 806 bands, 100 eV screening cutoff) and 75 s (2 k-points, 3,100 bands, 260 eV screening cutoff) on 16 vCPUs (Intel Xeon).", "Our DFT code, r²SCAN single point with band energies (24 atoms, 3×3×3 k-mesh, bands at 8 k-points): 19 s on 4 vCPUs (Intel Xeon).", "Together these used 61 vCPU-minutes."]}}